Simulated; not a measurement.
{"formula": "SrMnPF", "space_group": "P4/nmm", "property": "quasiparticle band gap", "method": {"name": "G₀W₀ from r²SCAN, without phonons or spin–orbit coupling, but for the values that name the coupling", "program": "VASP 6.6.1", "known_error": "In our tests on 16 magnetic insulators of 3d metals, G₀W₀ from r²SCAN missed the measured gap, mostly an optical one, by 0.35 eV on average and by 1.1 at worst, and was usually too narrow."}, "notes": ["VASP gives the quasiparticle levels, in the ground state's magnetic order, and our own scripts extrapolate them in k-points and basis and interpolate them between k-points.", "The remaining notes are on the crystal's structure and ground state.", "r²SCAN can choose the wrong magnetic order, or give one to a crystal that really has none."], "structure": {"origin_choice": 2, "cell": {"a": 4.038, "c": 8.968}, "sites": [["Sr", "2c", 0.25, 0.25, 0.3419], ["Mn", "2a", 0.75, 0.25, 0], ["P", "2c", 0.25, 0.25, 0.8455], ["F", "2b", 0.75, 0.25, 0.5]], "relaxed_in": "r²SCAN", "starting_structure": "a calculated one from the Materials Project"}, "values": {"band_gap_eV": 1.66, "gap_type": "indirect", "valence_top_at": "Γ", "conduction_bottom_at": "M", "least_direct_gap_eV": 1.84, "least_direct_gap_at": "Γ", "numerical_error_eV": 0.07, "band_gap_with_spin_orbit_eV": 1.64, "band_gap_in_r²SCAN_eV": 1.01, "quasiparticle_weight_at_valence_top": 0.72, "quasiparticle_weight_at_conduction_bottom": 0.7}, "ground_state": {"method": "r²SCAN", "program": "our DFT code", "energy_above_hull_meV_per_atom": 0, "band_gap_eV": 1.0, "magnetic_order": "antiferromagnetic"}, "notes_on_the_results": {"notes": ["By their charge within the atoms' spheres, the states at the top are 45% Mn d and 20% P p, and those at the bottom 59% Mn d. In these runs r²SCAN's own gap is 1.01 eV. The electrons' permittivity ε∞, in the RPA on r²SCAN's orbitals, is 6.2 on the finest mesh, and 6.6 on the one before. The quasiparticles' weights Z are 0.72 at the top and 0.70 at the bottom.", "Convergence: meshes of 4, 16 and 32 k-points, with the screening and the empty bands cut off at 100 eV, put the two edge states 1.87 eV apart. Extrapolating the mesh changes that by 0.00 eV, and extrapolating the basis by −0.20 eV. These steps are numerical, and only their sum is G₀W₀'s gap. The basis's effect was found on a coarse mesh, with cutoffs of up to 370 eV, and carried to these states by a fit on their orbitals. The gap's numerical error is about ±0.07 eV, mostly from the basis.", "With spin–orbit coupling and the spins along c, the gap is 1.64 eV. The shifts are those of like states in self-consistent r²SCAN+U, at the edges' k-points and others near them in energy. That run has a U of 4 eV, starts from the collinear filling of the d orbitals, and tries no other."]}, "run_times": {"this_property": ["Our DFT code, r²SCAN single point with band energies (8 atoms, 294 k-points, bands at 4 k-points, spin-polarised): 22 s on 4 vCPUs (Intel Xeon)."]}}